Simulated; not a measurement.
{"formula": "Sc2Cr4Ge3C3", "space_group": "C2/c", "property": "Bader charges", "method": {"name": "r²SCAN, with Bader's analysis of the density", "program": "our DFT code", "known_error": "In our tests on over 100 crystals, our DFT code's and VASP's mean charges of an element differed by 0.01 e in the median, and by about 0.3 e at most, in perchlorates, where our DFT code's match a calculation with all the electrons."}, "notes": ["A Bader charge is not an oxidation state: in a salt it's usually smaller, and in an alloy it also counts how the atoms share the space.", "Our own script averages the atoms' charges, and gives any maximum of the density on a bond between two like atoms of a non-metal or metalloid to those atoms.", "Electrons between the atoms, as in an electride, count as an atom's unless the density has a maximum there.", "The remaining notes are on the crystal's structure and ground state.", "r²SCAN can give a metal moments that are too large, or that the real one lacks, and can choose the wrong order."], "structure": {"cell": {"a": 9.186, "b": 5.305, "c": 12.998, "beta": 103.63}, "sites": [["Sc", "8f", 0.0441, 0.0796, 0.8934], ["Cr", "8f", 0.1095, 0.4088, 0.0789], ["Cr", "8f", 0.2274, 0.4212, 0.4212], ["Ge", "4e", 0, 0.4923, 0.25], ["Ge", "8f", 0.2124, 0.1272, 0.2507], ["C", "4c", 0.25, 0.25, 0], ["C", "8f", 0.0873, 0.2615, 0.5001]], "relaxed_in": "r²SCAN", "starting_structure": "a calculated one from the Open Quantum Materials Database"}, "values": {"mean_charges_e": {"Sc": 1.63, "Cr": 1.06, "Ge": -0.8, "C": -1.7}, "mean_basin_volumes_Å3": {"Sc": 10.0, "Cr": 9.7, "Ge": 20.1, "C": 11.7}}, "ground_state": {"method": "r²SCAN", "program": "our DFT code", "energy_above_hull_meV_per_atom": 0, "magnetic_order": "antiferromagnetic"}, "run_times": {"this_property": ["Our DFT code, r²SCAN single point with Bader charges (24 atoms, 288 k-points, spin-polarised): 3.5 min on 16 vCPUs (AMD EPYC)."]}}